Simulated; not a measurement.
{"formula": "YScNiCu", "space_group": "Amm2", "property": "optical response and colour of a metal", "method": {"name": "r²SCAN", "program": "dft", "known_error": "In our tests on 21 metals, its reflectance near 633 nm missed the measured one by 4 percentage points in the median, but by 19 to 28 in copper, TiN and AuAl₂, and in an earlier test by 38 in VN."}, "notes": ["The spectrum is that of independent particles, without local fields or spin–orbit coupling. The free electrons' damping isn't calculated, but taken as 0.1 eV. The transitions between bands are smeared by 0.1 eV, and their lifetimes, which would smooth peaks and dips, are left out.", "A reflectance is a flat surface's at normal incidence, and the colour is that of its mirror reflection in daylight. They and ε are means over polarisations. The film is free-standing and has that mean ε, and the sunlight is AM1.5G. The sphere is far smaller than the wavelength, and a value for a range is a mean over photon energy.", "r²SCAN puts the filled d bands of Cu too high, so any transitions from them begin too low, in a true metal by some tenths of an eV.", "The lowest plasmon is taken as the first energy at which ε₁ rises through zero with an ε₂ under 2, or under 5 if that zero is sharp. The strongest peak of energy loss can lie far higher. Over 8 eV ε₁ often grazes zero, so the plasmon can be many eV wide, and another zero could have counted. Its energy hasn't been tested against measurement."], "structure": {"cell": {"a": 4.284, "b": 3.581, "c": 9.829}, "sites": [["Y", "2a", 0, 0, 0], ["Sc", "2b", 0.5, 0, 0.2802], ["Ni", "2a", 0, 0, 0.719], ["Cu", "2b", 0.5, 0, 0.5761]], "relaxed_in": "r²SCAN", "starting_structure": "a calculated one from the Alexandria database"}, "values": {"unscreened_plasma_energy_of_free_electrons_eV": 3.95, "least_unscreened_plasma_energy_over_polarisations_eV": 3.0, "polarisation_of_plasmon_and_onset": "along a", "lowest_plasmon_eV": 13.11, "interband_onset_eV": null, "reflectance_percent": {"450 nm": 49, "550 nm": 53, "633 nm": 58, "650 nm": 58}, "permittivity_at_633_nm": {"ε1": -5.5, "ε2": 17}, "interband_ε2": {"0.5 eV": 67, "0.75 eV": 55, "1 eV": 33, "1.25 eV": 25, "1.5 eV": 20, "2 eV": 16, "3 eV": 11, "5 eV": 6.1}, "plasmonic_quality_−ε1/ε2_at_633_nm": 0.32, "colour_CIELAB": {"L*": 78, "a*": 1, "b*": 5, "C*": 5}, "sunlight_absorbed_by_an_opaque_piece_percent": 39, "daylight_through_a_10_nm_film_percent": 30, "width_of_hyperbolic_range_eV": 0.0, "absorption_of_a_small_sphere_in_water_um2_per_um3": {"400 to 700 nm": 20, "700 to 1350 nm": 6.2}, "mean_interband_ε2_from_800_to_2500_nm": 39}, "ground_state": {"method": "r²SCAN", "program": "dft", "energy_above_hull_meV_per_atom": 56, "magnetic_order": "none"}, "notes_on_the_results": {"notes": ["The free electrons' plasma energy is 3.95 eV (4.4 along a, 4.3 along b and 3.0 along c). The plasmon is given for light polarised along a, where the crystal conducts best. That polarisation's ε₁ first rises through zero at 2.43 eV, but with an ε₂ of 11 that is too damped to count as a plasmon. The lowest zero that is sharp, or has little loss, is the plasmon at 13.11 eV.", "Up to 8 eV, the mean ε₂ of the transitions between bands has a local peak of 4.3 at 7.4 eV. For light polarised along a, the ε₂ of the transitions between bands is already over 1 at 0.3 eV, the lowest energy that is looked at, so no onset is given. A clear window, in which it stays under 1 just above the plasmon, is looked for only where the plasmon lies under 5 eV.", "At 633 nm, by axis, ε is −2.8 + 13i along a, −7.1 + 17i along b and −6.5 + 22i along c. Depending on the polarisation, it reflects 51% along a, 61% along b and 61% along c, a contrast of 10 points.", "The absorption of a small sphere of it in water has no strong, clear peak between 0.5 and 5 eV, but rises to 88 μm² per μm³ by 5 eV. The sphere's plasmon needs ε₁ near −3.5 and a small ε₂.", "From 6.70 eV to 7.35 eV, ε₁ is negative for one polarisation and positive for another, and that is the widest of several such stretches. But to count as hyperbolic it has to be larger in size than ε₂ in both, and no such range is 0.05 eV wide. Within that stretch it comes nearest at 7.16 eV, where ε is 1.6 + 4.0i along a, −0.47 + 3.4i along b and −1.2 + 2.4i along c."]}, "run_times": {"this_property": ["r²SCAN single point with independent-particle optics (4 atoms, 756 k-points, 378-point k-mesh for the optics, 69 bands, k·p interpolation between the k-points): 50 s on 4 vCPUs (AMD EPYC)."]}}